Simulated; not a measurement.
{"formula": "Ge4SeS3", "space_group": "Pm", "property": "phonon spectrum", "method": {"name": "harmonic phonons by finite displacements in r²SCAN+rVV10", "program": "Our DFT code for the forces and phonopy 4.13 for the interpolation, with our own scripts for the force constants and sums", "known_error": "In our tests of r²SCAN, 11 of 136 crystals with a measured structure had an imaginary mode, and in 7 crystals whose lowest mode was at 20i to 73i cm⁻¹, VASP's lay within 9 cm⁻¹ of it."}, "notes": ["The force constants are from frozen waves at 10 distinct wavevectors, on a superlattice that is at least 11 Å across.", "The LO–TO splitting is from Born charges and ε∞ found by perturbation theory in our DFT code with r²SCAN.", "The optical frequencies at Γ are without the shift of the longitudinal modes.", "The zone's boundary is listed only where a wave doubles the cell.", "The dispersion's lines are in the reciprocal axes of the conventional cell, and run from Γ up to the wave that doubles the primitive cell. A point with * is interpolated, which is least sure for the lowest branches, and can make a real mode imaginary. At ζ = 0 the longitudinal modes have their shift for that direction.", "A negative frequency is an imaginary one.", "Wavevectors q are in the reciprocal axes of the conventional cell."], "caution": "Some of these results are doubtful; see the notes after them.", "structure": {"cell": {"a": 4.626, "b": 3.655, "c": 10.96, "beta": 90.07}, "sites": [["Ge", "1a", 0, 0, 0], ["Ge", "1a", 0.4955, 0, 0.3824], ["Ge", "1b", -0.0785, 0.5, 0.4843], ["Ge", "1b", 0.4126, 0.5, 0.8984], ["Se", "1a", 0.7201, 0, 0.8028], ["S", "1a", 0.2169, 0, 0.5641], ["S", "1b", 0.1998, 0.5, 0.3031], ["S", "1b", 0.6994, 0.5, 0.0768]], "relaxed_in": "r²SCAN+rVV10", "starting_structure": "a calculated one from the Open Quantum Materials Database"}, "values": {"has_imaginary_modes": true, "most_imaginary_frequency_cm-1": -26, "most_imaginary_at": "Γ", "highest_frequency_cm-1": 329, "optical_frequencies_at_gamma_cm-1": [-26, 50, 51, 81, 91, 106, 110, 161, 162, 180, 189, 195, 203, 230, 239, 269, 280, 292, 298, 311, 322], "highest_longitudinal_frequency_at_gamma_cm-1": 324, "frequencies_at_zone_boundary_cm-1": {"q = (0, 0, 1/2)": [-19, -17, 32, 33, 35, 36, 84, 90, 106, 110, 161, 162, 181, 189, 194, 203, 230, 241, 269, 280, 292, 306, 312, 321], "q = (1/2, 0, 0)": [26, 33, 67, 67, 69, 73, 89, 90, 94, 100, 152, 162, 168, 194, 197, 208, 214, 236, 269, 296, 305, 311, 323, 329], "q = (1/2, 0, 1/2)": [34, 41, 61, 65, 67, 67, 89, 94, 97, 100, 151, 162, 167, 195, 197, 208, 214, 236, 270, 297, 304, 310, 323, 329], "q = (0, 1/2, 1/2)": [61, 69, 76, 77, 106, 113, 119, 121, 134, 152, 157, 160, 186, 186, 220, 224, 225, 249, 250, 262, 264, 306, 315, 320], "q = (0, 1/2, 0)": [61, 70, 74, 75, 107, 114, 119, 120, 134, 152, 157, 161, 185, 186, 220, 225, 225, 250, 250, 262, 264, 307, 315, 320], "q = (1/2, 1/2, 1/2)": [74, 80, 81, 84, 90, 95, 100, 101, 142, 165, 168, 169, 176, 190, 223, 230, 230, 235, 247, 253, 254, 306, 307, 312], "q = (1/2, 1/2, 0)": [74, 81, 81, 85, 88, 94, 100, 100, 142, 165, 167, 169, 176, 190, 222, 230, 231, 235, 247, 253, 254, 306, 307, 312]}, "dispersion_cm-1": {"(ζ, 0, 0)": {"ζ = 0": [-26, 0, 0, 0, 50, 51, 81, 91, 106, 110, 161, 162, 180, 189, 201, 203, 231, 241, 279, 291, 298, 305, 318, 324], "ζ = 1/8*": [14, 23, 24, 28, 49, 58, 83, 89, 103, 109, 156, 159, 174, 178, 203, 207, 240, 241, 284, 288, 301, 306, 319, 324], "ζ = 1/4*": [29, 42, 46, 47, 60, 66, 83, 87, 95, 106, 151, 157, 163, 174, 205, 209, 240, 245, 281, 291, 303, 310, 322, 324], "ζ = 3/8*": [15, 50, 60, 61, 62, 76, 86, 90, 91, 102, 154, 156, 170, 175, 203, 207, 233, 238, 273, 295, 304, 311, 322, 327], "ζ = 1/2": [26, 33, 67, 67, 69, 73, 89, 90, 94, 100, 152, 162, 168, 194, 197, 208, 214, 236, 269, 296, 305, 311, 323, 329]}, "(0, ζ, 0)": {"ζ = 0": [-26, 0, 0, 0, 50, 51, 81, 91, 109, 110, 161, 166, 180, 195, 197, 231, 239, 269, 269, 280, 292, 298, 311, 322], "ζ = 1/8*": [18, 22, 43, 53, 54, 55, 79, 87, 116, 117, 159, 178, 178, 192, 218, 234, 235, 259, 267, 278, 287, 298, 310, 320], "ζ = 1/4*": [38, 41, 65, 70, 77, 81, 92, 98, 126, 133, 158, 176, 186, 188, 222, 232, 236, 247, 260, 267, 278, 300, 310, 320], "ζ = 3/8*": [53, 61, 72, 80, 90, 95, 116, 124, 133, 147, 156, 169, 180, 190, 219, 222, 232, 246, 257, 258, 271, 305, 312, 321], "ζ = 1/2": [61, 70, 74, 75, 107, 114, 119, 120, 134, 152, 157, 161, 185, 186, 220, 225, 225, 250, 250, 262, 264, 307, 315, 320]}, "(0, 0, ζ)": {"ζ = 0": [-26, 0, 0, 0, 50, 51, 81, 91, 106, 110, 161, 162, 180, 189, 195, 203, 231, 241, 269, 280, 292, 307, 311, 322], "ζ = 1/8*": [-25, -5, 9, 9, 49, 50, 81, 91, 106, 110, 161, 162, 180, 189, 195, 203, 230, 241, 269, 280, 292, 307, 311, 322], "ζ = 1/4*": [-24, -9, 18, 18, 45, 46, 82, 91, 106, 110, 161, 162, 180, 189, 195, 203, 230, 241, 269, 280, 292, 306, 311, 321], "ζ = 3/8*": [-21, -14, 26, 26, 41, 41, 83, 90, 106, 110, 161, 162, 180, 189, 195, 203, 230, 241, 269, 280, 292, 306, 312, 321], "ζ = 1/2": [-19, -17, 32, 33, 35, 36, 84, 90, 106, 110, 161, 162, 181, 189, 194, 203, 230, 241, 269, 280, 292, 306, 312, 321]}}, "density_of_states": {"bin_width_cm-1": 20, "percent_of_modes": [0, 3, 6, 10, 10, 6, 4, 6, 7, 6, 3, 9, 9, 4, 3, 10, 3], "percent_imaginary": 0.1}, "mean_frequency_cm-1": null, "zero_point_energy_meV_per_atom": null, "vibrational_entropy_J_per_K_mol_atoms": null, "isochoric_heat_capacity_J_per_K_mol_atoms": null}, "ground_state": {"method": "r²SCAN+rVV10", "program": "our DFT code", "energy_above_hull_meV_per_atom": 74, "magnetic_order": "none"}, "notes_on_the_results": {"notes": ["There are imaginary modes at 2 of the 10 wavevectors that were calculated. The lowest calculated mode is 26i cm⁻¹ at Γ. It has 61% of its kinetic energy on Ge, 24% on S and 14% on Se, and moves the atoms mostly along b. So the crystal would distort at 0 K, unless zero-point motion prevents it. Heat can make such a structure stable, which harmonic phonons can't show.", "The sums over the modes don't count as values, since they need every mode to be real. With every imaginary mode taken as a real one of the same size, the sums over the zone give a mean frequency of 174 cm⁻¹, a zero-point energy of 32.4 meV per atom, and at 298 K an entropy of 34.4 and a heat capacity of 23.2 J/(K·mol of atoms).", "The remaining notes are on the crystal's structure and ground state.", "The crystal's relaxation moved far from the starting structure.", "At its size, the gap in r²SCAN+rVV10 is typically 20 to 40% too narrow, by our tests, and can be under half the real one."]}, "run_times": {"this_property": ["Our DFT code, r²SCAN+rVV10 single point, 129 runs: from 13 s (8 atoms, 288 k-points) to 71 s (16 atoms, 144 k-points) on 16 vCPUs (AMD EPYC), summing to 66 min.", "Our DFT code, r²SCAN+rVV10 single point, 48 runs (32 atoms, 72 k-points): 38 to 76 s each on 16 vCPUs (AMD EPYC), summing to 39 min.", "Our DFT code, r²SCAN DFPT permittivity and Born charges with their ground state (8 atoms, 120 k-points, 280-point k-mesh for the density and further k-points of its own for the field's response): 1.9 min on 16 vCPUs (AMD EPYC).", "phonopy, phonon spectrum and thermal properties from given force constants (8 atoms): 3 s on 4 vCPUs (AMD EPYC).", "phonopy, phonon density of states from given force constants (8 atoms): 2 s on 4 vCPUs (AMD EPYC).", "phonopy, phonon dispersion from given force constants (8 atoms): 2 s on 4 vCPUs (AMD EPYC).", "Together these used 29 vCPU-hours."]}}